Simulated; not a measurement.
{"formula": "Rb2NaIrO6", "space_group": "Fm-3m", "property": "electric field gradients and quadrupole couplings", "method": {"name": "r²SCAN", "program": "dft", "known_error": "In our tests on 74 crystals, 83 quadrupole couplings of various elements lay typically 10% from the measured ones, and within 25% four times in five, though small ones can be far off."}, "notes": ["The gradients are for atoms at rest. Vzz is the tensor's principal value of largest size. A coupling is the size of eQVzz/h, for the isotope's tabulated quadrupole moment Q (Stone, IAEA, INDC(NDS)-0833, 2021).", "Spin–orbit coupling is left out, which can move the gradients at and beside Ir. In our tests it moved some heavy elements' by next to nothing, and Bi's in Bi₂Se₃ by over half."], "caution": "The crystal's structure or ground state is in some doubt; see the notes after the results.", "values": {"sites": {"Rb": {"Vzz_1e21_V_per_m2": 0.0}, "Na": {"Vzz_1e21_V_per_m2": 0.0}, "Ir": {"Vzz_1e21_V_per_m2": 0.0}, "O": {"Vzz_1e21_V_per_m2": 3.76, "asymmetry": 0.0, "Vzz_axis": "along ⟨100⟩ (towards a neighbouring Ir)", "isotope": "17O", "quadrupole_coupling_size_MHz": 2.33, "highest_NQR_line_MHz": 0.698}}}, "structure": {"cell": {"a": 8.432}, "sites": [["Rb", "8c", 0.25, 0.25, 0.25], ["Na", "4a", 0, 0, 0], ["Ir", "4b", 0.5, 0.5, 0.5], ["O", "24e", 0.2819, 0, 0]], "relaxed_in": "r²SCAN", "starting_structure": "a calculated one from the Alexandria database"}, "ground_state": {"method": "r²SCAN", "program": "dft", "energy_above_hull_meV_per_atom": 73, "magnetic_order": "none"}, "notes_on_the_results": {"notes": ["Among the atoms of O, Vzz lies along 3 different directions.", "By Löwdin's projections, O's p orbital along the axis of Vzz holds 1.58 electrons, and the two across it 1.64 each on average. These counts move charge from anions to cations, so they compare only between sites with like neighbours, and to about 0.03 electron. In our tests an imbalance of under 0.2 electron followed the gradient poorly.", "The remaining notes are on the crystal's structure and ground state.", "In our tests on compounds of Rh, Ir, Pd, Pt or Au with oxygen or a halogen, so narrow a gap in r²SCAN was typically 45 to 65% narrower than HSE06's, which may itself be too wide."]}, "run_times": {"this_property": ["r²SCAN single point with electric field gradients (10 atoms, 7×7×7 k-mesh): 6 s on 4 vCPUs (Intel Xeon).", "r²SCAN single point (10 atoms, 7×7×7 k-mesh): 7 s on 4 vCPUs (Intel Xeon).", "Together these used 52 vCPU-seconds."]}}